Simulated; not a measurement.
{"formula": "C10H8N2O2", "space_group": "Pc", "property": "effective masses", "method": {"name": "r²SCAN+rVV10 without spin–orbit coupling or phonons, as the bare bands' conductivity masses, averaged over each edge's carriers at 300 K", "program": "The DFT code and BoltzTraP2 26.3.1"}, "notes": ["A carrier's mass is the harmonic mean over directions.", "The distance to the next band is the least at one k-point, among the states within 0.1 eV of the edge.", "Values are capped at 50 mₑ. A heavier mass is only rough, and the interpolation's noise can make it far too light.", "Coordinates of k are in the reciprocal axes of the conventional cell.", "The remaining notes are on the crystal's structure and ground state.", "In a crystal of molecules, the gap in r²SCAN+rVV10 was typically 35 to 45% narrower than by G₀W₀ in our tests."], "structure": {"cell": {"a": 3.896, "b": 6.602, "c": 15.661, "beta": 101.76}, "sites": [["C", "2a", 0, 0.0482, 0], ["C", "2a", 0.0077, 0.0429, 0.4201], ["C", "2a", 0.1304, 0.0681, 0.8497], ["C", "2a", 0.4437, 0.4021, 0.1919], ["C", "2a", 0.5456, 0.2777, 0.6857], ["C", "2a", 0.5745, 0.432, 0.1185], ["C", "2a", 0.7712, 0.2578, 0.5498], ["C", "2a", 0.7802, 0.3514, 0.4704], ["C", "2a", 0.8873, 0.0584, 0.5652], ["C", "2a", 0.9013, 0.2441, 0.4065], ["H", "2a", 0.0876, 0.2033, 0.0111], ["H", "2a", 0.2936, 0.3268, 0.8154], ["H", "2a", 0.3613, 0.2633, 0.2181], ["H", "2a", 0.5584, 0.1181, 0.6996], ["H", "2a", 0.631, 0.3284, 0.0702], ["H", "2a", 0.6858, 0.5047, 0.4571], ["H", "2a", 0.8963, 0.0111, 0.1282], ["H", "2a", 0.9105, 0.3156, 0.3447], ["O", "2a", 0.1455, 0.012, 0.28], ["O", "2a", 0.2179, 0.2588, 0.8684], ["N", "2a", 0.4261, 0.4147, 0.7331], ["N", "2a", 0.6412, 0.3627, 0.615]], "relaxed_in": "r²SCAN+rVV10", "starting_structure": "a measured one from the Crystallography Open Database"}, "values": {"electron_mass_mₑ": 7.2, "electron_masses_by_direction_mₑ": {"at 6° from c": 4.0, "along b": 7.4, "at 6° from the normal to the bc plane": 33}, "electron_density_of_states_mass_mₑ": 7.1, "effective_density_of_conduction_states_at_300_K_per_cm3": 4.8e+20, "conduction_bottom_at": "zone-boundary point k = (0, 0.5, 0)", "distance_to_the_next_conduction_band_eV": 0.0, "hole_mass_mₑ": 5.7, "hole_masses_by_direction_mₑ": {"along a": 2.0, "normal to the ab plane": 48, "along b": "over 50"}, "hole_density_of_states_mass_mₑ": 9.1, "effective_density_of_valence_states_at_300_K_per_cm3": 6.9e+20, "valence_top_at": "zone-boundary point k = (0, 0.5, 0)", "distance_to_the_next_valence_band_eV": 0.0}, "ground_state": {"method": "r²SCAN+rVV10", "program": "dft", "energy_above_hull_meV_per_atom": 205, "magnetic_order": "none"}, "notes_on_the_results": {"notes": ["Holes, whose edge lies at the zone-boundary point k = (0, 0.5, 0): 2.04 mₑ along a, 47.6 normal to the ab plane and 86 along b, with a harmonic mean of 5.74. Their density-of-states mass, with all bands and valleys, is 9.11 mₑ. At the edge's own wavevector, the next band lies 0.03 eV lower. Among the states within 0.1 eV of the edge, that vertical distance falls to zero.", "The remaining notes are on the crystal's structure and ground state.", "Its volume ends 7% smaller than in the measured structure from which it began. The calculation leaves out thermal and zero-point expansion."], "on_the_method": {"known_error": "We have no test on crystals of molecules or on bands as narrow as its electrons' and holes', whose masses depend strongly on the functional, and whose real carriers often hop as small polarons."}}, "run_times": {"this_property": ["r²SCAN+rVV10 single point with band energies, 5 runs (44 atoms, 24 k-points): from 23 s (bands at 45 k-points) to 2.0 min (bands at 284 k-points) on 16 vCPUs (Intel Xeon), summing to 7.6 min.", "BoltzTraP2, band interpolation and Boltzmann transport (44 atoms, 4 bands, 552 irreducible k-points): 5 s on 4 vCPUs (AMD EPYC).", "Together these used 2.0 vCPU-hours."]}}